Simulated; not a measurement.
{"formula": "Hf3RhIr2Al3", "space_group": "P-62m", "property": "orbital make-up of the electronic states", "method": {"name": "r²SCAN, with Löwdin's projections of the states", "program": "our DFT code", "known_error": "In our tests on 61 crystals, our DFT code and VASP agreed within 0.05 eV on a centre and 1 point on a share nine times in ten, but another choice of orbitals often changes a share by 10 to 60% of itself, and typically moves a centre by 0.1 eV, or by 0.3 for an early metal's d and 0.7 for a metal's p."}, "notes": ["Our DFT code projects the states on free atoms' orbitals, made orthogonal by Löwdin's method, and our own script averages over energy, so counts and shares are approximate.", "A shell's centre is the mean energy of the middle 80% of its filled states, over all its element's atoms, and its marks are the means around their 10% and 90% points. Its count includes its share of the bonds, so a formally empty shell has one too.", "Energies are from the Fermi level, and states are counted down to −12 eV, or −17 for Hf 5d and Al 3p. A shell may have gaps between its marks, so its centre is a mean and needn't be a level. Weight in a distant band can pull a mark far out, and the centre too.", "Densities of states are of both spins, and are converged to about 5%, except beside narrow peaks and in dips. Those at the Fermi level are averaged over about 0.1 eV, so beside a steep edge they take in its tail.", "The rest of the states lies in shells that aren't named, such as most elements' outer s, or in no orbital, as between the atoms. Most metals' empty p shells aren't projected on, so their neighbours' counts and shares take in part of that weight.", "These states are calculated without spin–orbit coupling, which would split Hf 5d and Ir 5d."], "values": {"filled_shells": {"Hf 5d": {"electrons_per_atom": 3.0, "centre_eV": -2.91, "lower_mark_eV": -5.7, "upper_mark_eV": -0.5}, "Rh 4d": {"electrons_per_atom": 8.5, "centre_eV": -3.08, "lower_mark_eV": -4.8, "upper_mark_eV": -1.3}, "Ir 5d": {"electrons_per_atom": 8.0, "centre_eV": -3.36, "lower_mark_eV": -4.9, "upper_mark_eV": -1.7}, "Al 3p": {"electrons_per_atom": 2.3, "centre_eV": -3.3, "lower_mark_eV": -6.6, "upper_mark_eV": -0.5}}, "states_at_the_fermi_level_per_eV_per_atom": 0.45, "mean_states_per_eV_per_atom_in_ranges_from_the_fermi_level": {"−1.5 to 0 eV": 0.57, "−0.3 to 0 eV": 0.48, "0 to 0.3 eV": 0.53, "0 to 1.5 eV": 0.37}, "shares_at_the_fermi_level_percent": {"Hf 5d": 33, "Al 3p": 28, "Ir 5d": 17, "Rh 4d": 12, "the rest": 10}, "states_at_the_fermi_level_per_eV_per_atom_of_its_element": {"Hf 5d": 0.45, "Rh 4d": 0.47, "Ir 5d": 0.35, "Al 3p": 0.37}}, "structure": {"cell": {"a": 7.197, "c": 3.391}, "sites": [["Hf", "3f", 0.4033, 0, 0], ["Rh", "1a", 0, 0, 0], ["Ir", "2d", "1/3", "2/3", 0.5], ["Al", "3g", 0.7404, 0, 0.5]], "relaxed_in": "r²SCAN", "starting_structure": "a calculated one from the Open Quantum Materials Database"}, "ground_state": {"method": "r²SCAN", "program": "our DFT code", "energy_above_hull_meV_per_atom": 1, "magnetic_order": "none"}, "notes_on_the_results": {"notes": ["Within 1.5 eV of the Fermi level the density of states, per eV and atom and averaged over about 0.1 eV, is highest (0.84) at −0.85 eV. It stays above half of that from −1.28 to +0.38 eV. Within 1.5 eV of the Fermi level it is lowest (0.19) at +0.65 eV."]}, "run_times": {"this_property": ["Our DFT code, r²SCAN single point with density of states (9 atoms, 396 k-points, 2,299-point k-mesh for the density of states): 22 s on 16 vCPUs (AMD EPYC)."]}}